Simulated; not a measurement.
{"material": "amorphous SiO₂/largely crystalline HfO₂ with an oxide layer of 75% In and 25% Lu", "family": "dipole layers between amorphous silica and largely crystalline hafnia", "design": {"dopant": "In", "codopant": "Lu", "share": 25}, "added_cations_1e14_per_cm2": {"In": 5.44, "Lu": 1.81}, "method": "Learned potentials made this structure. NEP89 quenched the two films, and PET-MAD relaxed them, and then, with every mass set to 25 u, melted the middle of the stack at 5000 K, held it at 3200 K for 4.5 ps, cooled it to 1400 K in 9 ps and then to 100 K, and relaxed it. r²SCAN at 500 eV (PAW, Γ point, dipole correction) then relaxed it for up to 12 steps, towards 0.12 eV/Å. Atoms tagged 0 stayed where the potentials put them, and those tagged 2 moved as one body. The undoped stacks' and crystalline oxides' values were calculated beforehand in the DFT code, with the same PAW files. A threshold shift is the vacuum step of a blank, which is the same stack with a layer of HfO₂, less this stack's.", "check_against_measurements": "This method missed its check: for six elements, differences between mean shifts were 0.32 V off, where 0.25 was allowed and predicting no change gives 0.44. That supports a large change's direction, and not its size. The other quantities are unchecked. No measured shift was compared for In. No measured shift was compared for Lu.", "limits": "There is no silicon channel, gate metal or fixed charge, and the layer was put at the interface by hand. The potentials have no explicit long-range electrostatics. PET-MAD's energies favour large dipoles more than r²SCAN's do, so it probably exaggerates differences between layers. The slab's free faces can set its gap. The melt's height is fixed by an assumed volume for each oxide, which the added thickness mostly repeats.", "note": "This is one small glass. Its step scatters from glass to glass by 0.6 to 1.2 V, depending on the layer, so only the mean of many is a prediction. A state's shares are as the DFT code divides it among the atoms, and another division would give other shares.", "zero_of_the_shifts": "The blank only adds HfO₂ to HfO₂, which should shift nothing, yet its vacuum step lies 0.26 ± 0.05 V from that of the stack with no layer, for an unknown cause. So the zero of these shifts is unsure by about that much, and those from the blank were mostly more negative than the measured ones. This layer's mean shift is negative from the blank and positive from the stack with no layer, so the calculation doesn't show which way it moves a threshold.", "threshold_shift_of_all_cells_V": {"mean": -0.205, "standard_error": 0.072, "cells": 127, "mean_from_the_stack_with_no_layer": 0.057}, "r2SCAN": {"vacuum_step_hafnia_less_silica_eV": -0.895, "slab_gap_eV": 2.608, "highest_filled_state_shares": {"Si": 0.0, "O": 0.95, "Hf": 0.04, "In": 0.0, "Lu": 0.0}, "lowest_empty_state_shares": {"Si": 0.02, "O": 0.55, "Hf": 0.04, "In": 0.37, "Lu": 0.01}, "threshold_shift_V": -1.022, "largest_force_left_eV_per_angstrom": 0.089, "dopants": {"In": {"effective_coordination_number": 4.44, "oxygen_bond_angstrom": 2.11, "share_of_its_oxygens_on_Si": 0.33, "share_of_its_oxygens_on_Hf": 0.67}, "Lu": {"effective_coordination_number": 5.15, "oxygen_bond_angstrom": 2.25, "share_of_its_oxygens_on_Si": 0.09, "share_of_its_oxygens_on_Hf": 0.82}}, "Si_O_Si_bridges": 43, "oxygens_on_one_Si": 10, "O_O_bonds": 0}, "structure_from_the_learned_potentials": {"cell_angstrom": [10.5, 10.5, 29.0], "elements": "Si Si O O Si O Si O O O O O Si O O O Si O O O O Si O O Si O O O O O Si O O O O O O Si O O Si O O O Si O O O O O O Si O Si O O O Si O Si Si O Si Si Si Si Si O Si O Si O O O O Hf O Hf O O Hf O O Hf Hf Hf O Hf Hf O Hf O O O O O O O O Hf Hf O O O Hf Hf O Hf O O O O O Hf O O Hf Hf O O O Hf O O O O O Hf O O O Hf Hf O O O O Hf Hf Hf O O O O O O In O O O O In O Lu Lu O In In O In O In O O", "tags": "11101100101010010100111100111001100011101110011100100000011110100000011022212222111112112111122221212221221222112112221111211121112221221121212111111111111111111111", "positions_angstrom": [[9.561, 8.508, 11.404], [0.682, 4.948, 11.105], [9.117, 7.839, 9.992], [8.092, 8.083, 7.741], [0.197, 2.783, 9.024], [6.069, 9.148, 13.322], [3.524, 4.917, 7.766], [3.116, 3.634, 6.822], [2.713, 7.371, 12.74], [4.098, 6.416, 5.274], [3.327, 2.654, 11.146], [0.769, 2.7, 5.845], [2.057, 7.488, 11.253], [2.774, 8.664, 6.244], [2.64, 6.227, 7.407], [7.272, 1.466, 9.947], [5.498, 5.743, 5.907], [0.584, 4.136, 9.741], [1.29, 6.825, 5.319], [4.812, 10.078, 5.838], [2.974, 8.261, 10.178], [4.396, 3.146, 10.008], [7.136, 5.722, 11.427], [3.697, 0.111, 10.931], [6.309, 0.128, 6.033], [5.06, 5.32, 7.413], [6.766, 6.718, 14.131], [1.742, 5.817, 14.68], [3.645, 4.398, 9.302], [6.863, 2.955, 7.476], [2.055, 2.389, 6.801], [4.991, 2.083, 8.94], [0.618, 8.129, 11.552], [10.346, 6.828, 7.66], [1.585, 2.335, 8.36], [8.13, 5.674, 8.754], [1.362, 10.222, 9.711], [7.186, 2.73, 10.967], [8.322, 3.659, 10.316], [6.619, 6.899, 5.85], [0.444, 0.48, 10.822], [10.204, 1.705, 10.094], [8.498, 8.175, 12.596], [3.594, 10.123, 8.274], [2.75, 7.057, 6.013], [9.696, 5.635, 11.184], [5.743, 3.513, 10.874], [7.365, 2.674, 12.563], [6.418, 1.572, 5.273], [9.166, 7.465, 5.419], [9.668, 10.129, 11.353], [3.431, 10.082, 6.667], [10.021, 4.987, 5.908], [7.791, 7.989, 6.133], [2.642, 0.963, 6.303], [6.151, 4.342, 5.299], [6.517, 0.387, 7.618], [1.883, 7.389, 14.161], [1.84, 6.006, 10.72], [2.945, 9.825, 9.722], [3.095, 1.235, 11.959], [9.66, 3.036, 7.828], [8.29, 5.263, 10.392], [9.029, 7.041, 8.58], [10.364, 6.546, 6.049], [6.956, 3.012, 5.843], [6.589, 1.735, 8.503], [8.534, 3.008, 5.446], [9.867, 3.431, 6.254], [1.072, 4.191, 12.467], [7.322, 8.227, 13.718], [7.341, 9.453, 5.58], [5.987, 7.383, 23.72], [8.379, 9.132, 21.713], [3.179, 0.382, 23.668], [2.322, 3.975, 17.27], [5.658, 2.132, 21.91], [9.796, 0.379, 22.199], [5.986, 0.383, 23.721], [3.13, 9.133, 21.711], [6.698, 4.93, 13.194], [6.473, 1.982, 19.007], [0.396, 7.975, 14.188], [1.441, 2.324, 19.945], [9.979, 8.475, 15.943], [7.13, 9.132, 23.298], [7.532, 7.2, 18.386], [5.057, 0.599, 18.174], [4.545, 7.382, 22.194], [7.88, 4.188, 18.954], [8.377, 8.937, 19.409], [9.818, 0.052, 15.437], [0.495, 4.748, 17.232], [5.658, 5.632, 21.908], [3.129, 2.133, 21.712], [0.737, 0.379, 23.724], [3.129, 5.636, 21.712], [1.122, 7.937, 16.789], [8.427, 3.883, 23.673], [5.939, 3.875, 18.393], [1.882, 5.629, 23.299], [5.986, 3.883, 23.722], [0.407, 9.131, 21.911], [2.155, 7.495, 19.103], [7.132, 5.632, 23.299], [1.882, 2.13, 23.299], [4.834, 0.349, 16.09], [7.131, 2.131, 23.299], [0.737, 3.88, 23.727], [3.178, 3.882, 23.667], [5.121, 7.798, 16.399], [9.607, 7.447, 20.001], [8.379, 2.133, 21.714], [3.039, 7.711, 17.132], [8.959, 1.754, 17.589], [3.179, 7.383, 23.67], [9.794, 7.38, 22.199], [4.546, 3.883, 22.195], [1.448, 0.342, 19.925], [10.156, 3.348, 19.973], [3.517, 9.513, 17.911], [3.351, 5.884, 19.674], [0.407, 5.63, 21.912], [4.294, 0.268, 20.018], [9.27, 9.275, 17.687], [7.021, 1.612, 15.271], [0.406, 2.13, 21.914], [2.717, 9.373, 19.754], [4.817, 4.401, 19.904], [4.574, 2.622, 17.418], [0.738, 7.38, 23.724], [1.883, 9.129, 23.298], [9.795, 3.88, 22.2], [6.726, 9.98, 18.189], [8.428, 7.382, 23.673], [8.428, 0.381, 23.671], [4.468, 7.431, 20.143], [6.885, 6.861, 16.535], [4.546, 0.384, 22.196], [8.452, 2.186, 19.469], [5.657, 9.133, 21.908], [9.12, 0.331, 20.048], [8.379, 5.634, 21.714], [7.826, 8.672, 15.252], [8.354, 4.522, 14.223], [2.951, 8.247, 15.06], [0.222, 1.538, 16.518], [3.764, 1.327, 13.409], [4.894, 4.208, 13.732], [3.44, 5.704, 17.583], [1.462, 0.969, 12.004], [10.194, 5.033, 15.275], [9.098, 6.537, 16.342], [4.794, 2.259, 15.147], [9.29, 5.779, 18.642], [2.823, 3.286, 15.441], [7.885, 0.181, 16.559], [8.584, 2.397, 14.245], [2.302, 4.048, 19.384], [2.773, 4.22, 13.59], [10.415, 2.916, 14.983], [4.768, 9.248, 14.86], [6.287, 5.032, 16.766], [1.604, 2.111, 17.878]]}, "structure_after_r2SCAN": {"cell_angstrom": [10.5, 10.5, 29.0], "elements": "Si Si O O Si O Si O O O O O Si O O O Si O O O O Si O O Si O O O O O Si O O O O O O Si O O Si O O O Si O O O O O O Si O Si O O O Si O Si Si O Si Si Si Si Si O Si O Si O O O O Hf O Hf O O Hf O O Hf Hf Hf O Hf Hf O Hf O O O O O O O O Hf Hf O O O Hf Hf O Hf O O O O O Hf O O Hf Hf O O O Hf O O O O O Hf O O O Hf Hf O O O O Hf Hf Hf O O O O O O In O O O O In O Lu Lu O In In O In O In O O", "tags": "11101100101010010100111100111001100011101110011100100000011110100000011022212222111112112111122221212221221222112112221111211121112221221121212111111111111111111111", "positions_angstrom": [[9.647, 8.546, 11.348], [0.736, 4.995, 11.02], [9.148, 7.891, 9.951], [8.092, 8.083, 7.741], [0.211, 2.817, 9.026], [6.204, 9.303, 13.143], [3.524, 4.917, 7.766], [3.116, 3.634, 6.822], [2.808, 7.408, 12.617], [4.098, 6.416, 5.274], [3.498, 2.612, 11.255], [0.769, 2.7, 5.845], [2.135, 7.491, 11.144], [2.774, 8.664, 6.244], [2.64, 6.227, 7.407], [7.321, 1.507, 9.922], [5.498, 5.743, 5.907], [0.592, 4.222, 9.635], [1.29, 6.825, 5.319], [4.812, 10.078, 5.838], [3.047, 8.25, 10.066], [4.444, 3.137, 10.008], [7.191, 5.779, 11.389], [3.785, 0.066, 10.916], [6.309, 0.128, 6.033], [5.06, 5.32, 7.413], [6.834, 6.872, 14.046], [1.861, 5.961, 14.572], [3.641, 4.354, 9.297], [6.863, 2.955, 7.476], [2.055, 2.389, 6.801], [4.991, 2.042, 8.95], [0.703, 8.146, 11.406], [10.346, 6.828, 7.66], [1.585, 2.335, 8.36], [8.13, 5.674, 8.754], [1.426, 10.281, 9.737], [7.238, 2.779, 10.936], [8.419, 3.688, 10.342], [6.619, 6.899, 5.85], [0.542, 0.533, 10.872], [10.317, 1.8, 10.196], [8.595, 8.195, 12.527], [3.594, 10.123, 8.274], [2.75, 7.057, 6.013], [9.76, 5.696, 11.136], [5.826, 3.588, 10.746], [7.374, 2.716, 12.527], [6.418, 1.572, 5.273], [9.166, 7.465, 5.419], [9.767, 10.169, 11.364], [3.431, 10.082, 6.667], [10.021, 4.987, 5.908], [7.791, 7.989, 6.133], [2.642, 0.963, 6.303], [6.151, 4.342, 5.299], [6.517, 0.387, 7.618], [1.97, 7.528, 14.034], [1.921, 6.011, 10.623], [2.988, 9.826, 9.715], [3.229, 1.152, 11.99], [9.66, 3.036, 7.828], [8.346, 5.289, 10.382], [9.029, 7.041, 8.58], [10.364, 6.546, 6.049], [6.956, 3.012, 5.843], [6.589, 1.735, 8.503], [8.534, 3.008, 5.446], [9.867, 3.431, 6.254], [1.152, 4.241, 12.371], [7.405, 8.368, 13.612], [7.341, 9.453, 5.58], [6.145, 7.545, 23.508], [8.537, 9.294, 21.5], [3.338, 0.544, 23.455], [2.462, 4.128, 17.079], [5.816, 2.294, 21.696], [9.954, 0.541, 21.986], [6.144, 0.545, 23.508], [3.288, 9.295, 21.498], [6.776, 5.078, 13.176], [6.639, 2.136, 18.759], [0.477, 8.089, 13.996], [1.593, 2.486, 19.751], [10.105, 8.605, 15.782], [7.289, 9.294, 23.085], [7.655, 7.369, 18.222], [5.219, 0.738, 18.007], [4.703, 7.544, 21.981], [8.014, 4.342, 18.751], [8.518, 9.1, 19.237], [9.945, 0.179, 15.235], [0.628, 4.895, 17.069], [5.816, 5.794, 21.696], [3.287, 2.295, 21.498], [0.896, 0.541, 23.511], [3.287, 5.798, 21.499], [1.266, 8.02, 16.553], [8.586, 4.045, 23.46], [6.084, 4.033, 18.184], [2.041, 5.791, 23.086], [6.145, 4.045, 23.509], [0.566, 9.293, 21.698], [2.314, 7.661, 18.898], [7.29, 5.794, 23.086], [2.04, 2.292, 23.086], [5.051, 0.488, 15.958], [7.29, 2.293, 23.086], [0.895, 4.042, 23.514], [3.336, 4.044, 23.454], [5.208, 8.009, 16.15], [9.761, 7.617, 19.805], [8.537, 2.295, 21.501], [3.206, 7.889, 16.918], [9.15, 1.892, 17.398], [3.337, 7.545, 23.457], [9.953, 7.542, 21.986], [4.704, 4.045, 21.982], [1.598, 0.506, 19.733], [10.306, 3.519, 19.765], [3.622, 9.702, 17.706], [3.503, 6.047, 19.46], [0.565, 5.792, 21.699], [4.442, 0.414, 19.827], [9.438, 9.422, 17.518], [7.16, 1.831, 15.208], [0.564, 2.292, 21.701], [2.849, 9.534, 19.553], [4.98, 4.563, 19.694], [4.682, 2.796, 17.23], [0.897, 7.542, 23.511], [2.042, 9.291, 23.085], [9.953, 4.042, 21.987], [6.876, 10.104, 18.048], [8.586, 7.544, 23.46], [8.586, 0.543, 23.458], [4.643, 7.57, 19.921], [6.955, 7.071, 16.385], [4.704, 0.546, 21.983], [8.613, 2.35, 19.256], [5.815, 9.295, 21.695], [9.279, 0.499, 19.846], [8.537, 5.796, 21.501], [7.928, 8.834, 15.123], [8.466, 4.647, 14.097], [3.027, 8.468, 14.856], [0.404, 1.639, 16.313], [3.95, 1.036, 13.428], [4.972, 4.298, 13.614], [3.566, 5.866, 17.366], [1.591, 0.952, 12.059], [10.292, 5.168, 15.149], [9.195, 6.695, 16.179], [4.933, 2.402, 15.053], [9.407, 5.947, 18.465], [2.919, 3.363, 15.249], [8.02, 0.329, 16.408], [8.718, 2.524, 14.112], [2.475, 4.191, 19.179], [2.864, 4.408, 13.469], [10.541, 3.056, 14.83], [4.764, 9.566, 14.54], [6.39, 5.219, 16.561], [1.748, 2.26, 17.683]]}, "run_times": ["melt and quench of 2 cells with the learned potential PET-MAD, 64 runs (164 atoms): 2,206 to 5,253 s each on 4 vCPUs (AMD EPYC, Intel Xeon).", "r²SCAN relaxation, 128 runs (164 atoms): 121 to 874 s each on 16 vCPUs (AMD EPYC, Intel Xeon).", "HSE06 single point, 4 runs (164 atoms): 380 to 559 s each on 16 vCPUs (AMD EPYC)."]}